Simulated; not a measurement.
{"formula": "La3Ga2AlO9", "space_group": "P-3m1", "property": "lattice thermal conductivity", "of": {"temperature_K": 300}, "method": {"name": "harmonic phonons by finite displacements in r²SCAN", "program": "Our DFT code for the forces and phonopy 4.13 for the interpolation, with our own scripts for the force constants and sums", "known_error": "In our tests of r²SCAN, 11 of 136 crystals with a measured structure had an imaginary mode, and in 7 crystals whose lowest mode was at 20i to 73i cm⁻¹, VASP's lay within 9 cm⁻¹ of it."}, "notes": ["The remaining notes are on the crystal's structure and ground state.", "The gap in r²SCAN is typically 20 to 30% too narrow, by our tests."], "caution": "Some of these results are doubtful; see the notes after them.", "structure": {"cell": {"a": 5.44, "c": 6.664}, "sites": [["La", "1a", 0, 0, 0], ["La", "2d", "1/3", "2/3", 0.3326], ["Ga", "2d", "1/3", "2/3", 0.8289], ["Al", "1b", 0, 0, 0.5], ["O", "3e", 0.5, 0, 0], ["O", "6i", 0.1635, 0.8365, 0.6626]], "relaxed_in": "r²SCAN", "starting_structure": "a calculated one from the Alexandria database"}, "values": {"conductivity_W_per_m_K": null}, "ground_state": {"method": "r²SCAN", "program": "our DFT code", "energy_above_hull_meV_per_atom": 27, "magnetic_order": "none"}, "notes_on_the_results": {"notes": ["No conductivity was calculated, since the Boltzmann equation needs every phonon to be real.", "There are imaginary modes at 3 of the 4 wavevectors that were calculated. The lowest calculated mode is 179i cm⁻¹ at A. It has 100% of its kinetic energy on O, and moves the atoms mostly perpendicular to c. O moves furthest. So the crystal would distort at 0 K, unless zero-point motion prevents it. Heat can make such a structure stable, which harmonic phonons can't show."]}, "run_times": {"this_property": ["Our DFT code, r²SCAN single point, 19 runs (15 atoms, 72 k-points): 11 to 22 s each on 4 vCPUs (AMD EPYC), summing to 6.3 min.", "Our DFT code, r²SCAN single point, 38 runs (30 atoms, 36 k-points): 12 to 37 s each on 16 vCPUs, summing to 10 min.", "Our DFT code, r²SCAN DFPT permittivity and Born charges with their ground state (15 atoms, 72 k-points, further k-points of its own for the field's response): 14 s on 16 vCPUs (AMD EPYC).", "phonopy, phonon spectrum and thermal properties from given force constants (15 atoms): 11 s on 4 vCPUs (Intel Xeon).", "phonopy, phonon density of states from given force constants (15 atoms): 5 s on 4 vCPUs (Intel Xeon).", "Together these used 3.3 vCPU-hours."]}}